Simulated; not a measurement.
{"material": "amorphous Si₇₆P₁₆B₈ oxide", "family": "silicate glasses and oxynitrides", "design": {"base": "Si", "second": "P", "second_percent": 16, "third": "B", "third_percent": 8, "fourth": null, "fourth_percent": 0, "nitrogen": 0}, "nominal_atomic_percent": {"B": 2.63, "O": 67.11, "P": 5.26, "Si": 25.0}, "method": "One cell of this glass, which learned potentials quenched from the melt and DFT then relaxed. One cell's values scatter about the glass's. Springs kept the hot anions from pairing. So fast a quench leaves more disorder than a real glass has, and the composition may really crystallise or unmix. VASP then calculated the cells in r²SCAN+rVV10 at one k-point, without spin. A cell counts as relaxed if no force is over 0.15 eV/Å. A learned potential proposes how the ions follow a strain or a field, and directions in which it slides are pinned. That can leave one cell's modulus a fifth too high. The moduli are Voigt's averages, an upper bound. Neighbours are counted within 1.32 times the cation's usual distance to its three nearest anions, and their means are over the cations. The mean bond length averages each kind of bond's median. The formation energy is from the elements' crystals and molecules, whose runs had their own cutoff and k-meshes, with no correction. The electrons' responses are plain r²SCAN's. The spectrum is of independent electrons on a finer mesh, with the empty bands raised by HSE06's shift. Tauc's line is fitted where α is 30,000 to 200,000 per cm, and no gap is given where it ends well below the cells' lowest transitions. The index is at 633 nm, from ε∞ in a finite field, with that spectrum's dispersion.", "check_against_measurements": {"summary": "Against measurements on dense films and bulk glasses of oxides and oxynitrides, this method's mean error, and its root-mean-square error in a change, were: density 1% low and 5% (45 cases); Young's modulus 18% low and 21% (29 cases); index 1% high and 3% (34 cases); dielectric constant κ 3% low and 37% (76 cases); Tauc gap 13% low and 23% (31 cases, and 1 with no value). Over amorphous materials of all sorts, they were 1% high and 2% for 50 bond lengths, and 1% high and 13% for 53 coordination numbers. No formation energy or thermal conductivity was compared.", "properties": {"density": {"bar": "met", "least_change_taken_as_resolved": "12%"}, "Young's modulus": {"bar": "missed, with an error in a change of 21% (23% among films), against a bar of 11% and 64% for predicting no change", "least_change_taken_as_resolved": "26%"}, "refractive index": {"bar": "missed, with an error in a change of 4.1% among films, against a bar of 3.5% and 19% for predicting no change", "least_change_taken_as_resolved": "7%"}, "dielectric constant κ": {"bar": "missed, with an error in a change of 37% (45% among films), against a bar of 15% and 90% for predicting no change", "least_change_taken_as_resolved": "57%"}, "Tauc gap": {"bar": "missed, with an error in a change of 23%, against a bar of 9% and 39% for predicting no change", "least_change_taken_as_resolved": "26%"}, "mean bond length": {"bar": "missed, with an error in a change of 2.7% among films, against a bar of 2% and 22% for predicting no change", "least_change_taken_as_resolved": "4%"}, "mean coordination number": {"bar": "missed, with an error in a change of 13% (15% among films), against a bar of 10% and 69% for predicting no change", "least_change_taken_as_resolved": "17%"}}}, "atoms_in_the_cell": {"B": 3, "O": 67, "P": 5, "Si": 25}, "density_g_per_cm3": 2.153, "youngs_modulus_gpa": 55.022, "mean_coordination": 3.939, "mean_bond_length_angstrom": 1.596, "formation_energy_ev_per_atom": -2.79, "static_dielectric_constant": 3.753, "refractive_index": 1.453, "tauc_gap_ev": 8.027, "bulk_modulus_gpa": 30.392, "shear_modulus_gpa": 22.959, "electronic_dielectric_constant": 2.089, "hse06_gap_between_levels_at_gamma_ev": 6.728, "failures": [], "structure_from_the_learned_potential": {"cubic_cell_side_angstrom": 11.508, "positions_angstrom": {"B": [[10.534, 8.797, 8.057], [10.83, 3.098, 6.274], [6.633, 4.814, 5.055]], "O": [[7.069, 6.831, 2.91], [11.272, 3.321, 1.328], [2.937, 3.709, 10.63], [9.965, 0.722, 3.712], [5.957, 2.379, 9.003], [11.16, 0.217, 1.396], [11.293, 8.07, 4.68], [5.85, 4.704, 2.369], [4.91, 7.424, 7.093], [3.279, 10.76, 3.715], [2.623, 5.135, 5.914], [1.794, 4.416, 8.3], [0.437, 3.83, 6.064], [1.809, 8.851, 3.092], [5.465, 3.715, 11.21], [1.221, 10.769, 10.261], [10.807, 0.285, 8.837], [5.057, 2.56, 3.751], [9.725, 3.375, 5.54], [3.808, 7.187, 4.757], [9.282, 0.125, 6.772], [4.799, 6.963, 1.746], [3.007, 0.401, 6.023], [4.077, 9.428, 5.803], [8.186, 0.178, 1.941], [2.636, 2.522, 6.646], [8.885, 1.715, 8.774], [7.473, 8.942, 10.068], [7.424, 1.487, 4.108], [10.076, 4.771, 3.22], [9.853, 6.041, 5.533], [10.189, 9.706, 2.654], [1.223, 1.31, 0.08], [5.69, 0.286, 2.5], [7.047, 9.498, 2.905], [7.815, 4.682, 4.553], [1.568, 6.355, 3.786], [2.191, 10.856, 1.512], [0.399, 3.384, 10.263], [0.21, 9.48, 7.991], [6.435, 10.345, 0.467], [8.762, 6.629, 10.297], [9.151, 4.782, 0.696], [3.483, 4.712, 3.485], [9.976, 8.695, 9.295], [6.886, 6.084, 0.562], [5.361, 0.173, 5.035], [7.53, 2.072, 11.016], [8.474, 11.241, 10.485], [0.312, 9.536, 0.558], [10.103, 1.775, 11.131], [3.853, 3.009, 1.52], [9.954, 8.228, 6.956], [10.839, 2.126, 7.246], [6.037, 8.218, 4.94], [1.638, 11.506, 7.709], [9.384, 8.513, 0.406], [8.611, 8.142, 4.61], [0.796, 11.041, 3.63], [11.29, 7.465, 2.083], [5.971, 11.218, 9.555], [7.582, 4.46, 10.014], [4.117, 0.762, 8.085], [2.179, 1.909, 8.868], [5.499, 4.956, 5.479], [8.862, 2.708, 2.286], [4.302, 1.418, 10.779]], "P": [[6.036, 6.202, 1.869], [4.726, 7.976, 5.769], [2.7, 1.148, 7.483], [9.872, 0.988, 7.783], [2.021, 10.371, 2.95]], "Si": [[4.075, 2.913, 11.433], [6.636, 3.184, 10.249], [9.439, 4.736, 4.701], [6.832, 10.784, 1.945], [10.657, 8.799, 1.355], [0.89, 11.148, 0.367], [1.827, 3.35, 9.519], [9.922, 7.665, 5.449], [8.611, 1.314, 3.029], [7.206, 8.196, 3.825], [0.632, 10.837, 8.786], [4.546, 3.754, 2.783], [3.952, 10.933, 5.231], [10.825, 11.18, 2.853], [8.116, 5.462, 11.172], [2.933, 5.826, 4.5], [5.071, 1.048, 9.381], [5.856, 1.165, 3.86], [0.696, 7.636, 3.415], [8.896, 8.224, 10.379], [0.038, 2.402, 0.003], [9.861, 3.905, 1.856], [1.901, 3.992, 6.75], [7.051, 10.445, 10.487], [8.799, 1.305, 10.384]]}}, "structure_relaxed_by_dft": {"cubic_cell_side_angstrom": 11.479, "positions_angstrom": {"B": [[10.514, 8.773, 8.042], [10.795, 3.084, 6.261], [6.607, 4.808, 5.065]], "O": [[7.068, 6.814, 2.892], [11.264, 3.307, 1.337], [2.914, 3.706, 10.619], [9.952, 0.734, 3.718], [5.946, 2.366, 8.965], [11.149, 0.231, 1.401], [11.271, 8.063, 4.672], [5.861, 4.684, 2.357], [4.858, 7.389, 7.08], [3.284, 10.714, 3.7], [2.621, 5.131, 5.891], [1.799, 4.427, 8.278], [0.432, 3.817, 6.055], [1.8, 8.824, 3.069], [5.447, 3.713, 11.167], [1.227, 10.745, 10.228], [10.761, 0.262, 8.807], [5.046, 2.565, 3.766], [9.694, 3.356, 5.513], [3.789, 7.186, 4.732], [9.227, 0.146, 6.75], [4.807, 6.933, 1.721], [2.987, 0.403, 5.996], [4.078, 9.402, 5.791], [8.168, 0.18, 1.94], [2.634, 2.525, 6.623], [8.856, 1.708, 8.768], [7.431, 8.896, 10.024], [7.412, 1.494, 4.109], [10.05, 4.777, 3.212], [9.847, 6.025, 5.528], [10.157, 9.693, 2.654], [1.238, 1.311, 0.076], [5.673, 0.305, 2.497], [7.007, 9.483, 2.918], [7.789, 4.692, 4.564], [1.55, 6.33, 3.766], [2.195, 10.817, 1.503], [0.38, 3.371, 10.226], [0.225, 9.448, 7.962], [6.413, 10.307, 0.47], [8.774, 6.606, 10.26], [9.157, 4.76, 0.677], [3.489, 4.719, 3.459], [9.952, 8.7, 9.28], [6.895, 6.054, 0.555], [5.355, 0.17, 5.037], [7.49, 2.05, 11.005], [8.445, 11.19, 10.468], [0.289, 9.518, 0.547], [10.074, 1.758, 11.118], [3.856, 2.984, 1.523], [9.919, 8.209, 6.948], [10.797, 2.123, 7.244], [6.027, 8.16, 4.947], [1.614, 0.026, 7.675], [9.324, 8.505, 0.41], [8.596, 8.12, 4.598], [0.81, 11.015, 3.625], [11.236, 7.444, 2.075], [5.95, 11.175, 9.518], [7.589, 4.426, 9.976], [4.098, 0.754, 8.054], [2.181, 1.917, 8.84], [5.463, 4.946, 5.464], [8.844, 2.709, 2.284], [4.29, 1.414, 10.744]], "P": [[6.043, 6.179, 1.853], [4.705, 7.948, 5.757], [2.689, 1.155, 7.454], [9.832, 0.985, 7.77], [2.025, 10.338, 2.939]], "Si": [[4.06, 2.905, 11.404], [6.619, 3.17, 10.215], [9.413, 4.73, 4.693], [6.809, 10.762, 1.946], [10.607, 8.782, 1.349], [0.898, 11.117, 0.362], [1.815, 3.353, 9.494], [9.904, 7.651, 5.442], [8.597, 1.315, 3.03], [7.186, 8.172, 3.822], [0.635, 10.808, 8.755], [4.548, 3.746, 2.776], [3.942, 10.904, 5.221], [10.806, 11.162, 2.856], [8.118, 5.439, 11.128], [2.923, 5.821, 4.475], [5.054, 1.036, 9.345], [5.845, 1.17, 3.866], [0.685, 7.616, 3.397], [8.867, 8.205, 10.345], [0.039, 2.39, 0.006], [9.851, 3.898, 1.853], [1.899, 3.992, 6.729], [7.018, 10.398, 10.457], [8.767, 1.286, 10.376]]}}, "run_times": ["melt and quench on the learned potential PET-MAD-S 1.6 (with VASP's single points, to correct its pressure), 6 runs (100 to 101 atoms): 8,097 to 10,978 s each on 4 vCPUs (AMD EPYC).", "r²SCAN+rVV10 relaxation in VASP, 6 runs (100 to 101 atoms): 284 to 616 s each on 16 vCPUs (AMD EPYC, Intel Xeon).", "r²SCAN response to a field in VASP, 4 runs (100 to 101 atoms): 1,090 to 1,858 s each on 16 vCPUs (AMD EPYC).", "r²SCAN response to a field in VASP (again, by damped steps, as the Born charges had missed their sum rule), 4 runs (100 to 101 atoms): 1,343 to 3,981 s each on 16 vCPUs (AMD EPYC, Intel Xeon).", "r²SCAN+rVV10 force constants in VASP, 4 runs (100 to 101 atoms): 608 to 1,635 s each on 16 vCPUs (AMD EPYC).", "r²SCAN+rVV10 elastic constants in VASP, 6 runs (100 to 101 atoms): 763 to 1,306 s each on 16 vCPUs (AMD EPYC, Intel Xeon).", "HSE06 levels in VASP, 4 runs (100 to 101 atoms): 161 to 236 s each on 16 vCPUs (AMD EPYC).", "r²SCAN optical spectrum in VASP, 4 runs (100 to 101 atoms): 383 to 700 s each on 16 vCPUs (AMD EPYC, Intel Xeon)."]}